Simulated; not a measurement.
{"formula": "GeSi", "space_group": "F-43m", "property": "a dopant's or impurity's charge states, levels and formation energy", "of": {"defect": "N on Ge's site"}, "series": ["Guests on Ge's site in GeSi (F-43m)", "N on Ge's site in different crystals"], "results": {"r²SCAN": {"method": {"name": "r²SCAN supercell at one k-point, searched from several starting structures in PBEsol, corrected for its size, and set against HSE06's band edges, with the energies of the states that are stable or nearly so from a larger supercell of 128 atoms at four k-points", "program": "VASP 6.6.1 for the supercells and the alignment of the band edges, and our DFT code for the host's permittivities, gap in HSE06 and competing phases, with our own scripts for the search, the relaxations and the size correction", "known_error": "As it's run here, 16 levels of single donors were 0.12 eV from measured ones on average, or 39% of their mean depth. It gave no value for 4 more, which may be the harder ones. The tests of the method as it's run here weren't blind: the calculation, and our rules for which values count, were refined after results on those cases had been seen, though nothing was fitted to them. With earlier builds and no larger supercell, a blind test missed our pass mark on 20 donors, whose depths were 0.15 eV from measured ones on average (75% of the mean depth). Formation energies were checked only for 8 interstitial 3d metals in Si, and were 0.43 eV (16%) from measured ones on average, and mostly too low.", "formation_energies": "They are VASP's, all raised by 0.14 eV, which is our DFT code's difference from it on single points at a charge of 0, each with its own elements. That is because VASP's PAW files here are lighter."}, "values": {"host_band_gap_in_HSE06_eV": 1.09, "stable_charges": [0, -1], "transition_levels": [{"charges": "0/-1", "above_valence_band_eV": 0.83, "below_conduction_band_eV": 0.26}], "formation_energy_with_fermi_level_at_valence_band_top_eV": {"+1": 3.93, "0": 3.92, "-1": 4.75, "-2": 5.95, "-3": 7.39}, "formation_energy_with_fermi_level_in_mid_gap_eV": 3.92, "growth_for_these_energies": {"favours_the_defect": "most", "chemical_potentials_from_elements_at_0_K_eV": {"N": -2.23, "Ge": 0.0}, "in_equilibrium_with": ["the phases into which the crystal would decompose, in its place", "elemental Ge", "elemental Si", "solid Si₃N₄ from the Materials Project"]}, "unpaired_electrons": {"0": 1, "-1": 0}}, "bader_charges": {"method": "Bader's partition of r²SCAN's density in our DFT code, on VASP's structures and spins, in units of e. They are usually much smaller than formal charges.", "by_the_cell's_charge": {"0": {"guest": -2.24, "nearest_neighbours": [{"element": "Si", "count": 3, "mean_charge": 0.95}]}, "−1": {"guest": -2.3, "nearest_neighbours": [{"element": "Si", "count": 3, "mean_charge": 0.93}]}}}, "second_code": {"method": "Our DFT code repeated the stable states in r²SCAN as single points on VASP's structures and spins, with its own PAW files and its own energies of the elements. It then searched each for a lower electronic state, with the spin free and the atoms held. The structures, the band edges, any change in a larger supercell and any hydrogen-like estimate are taken from the first calculation, so those aren't checked.", "levels_above_valence_band": {"(0/−1)": {"VASP_eV": 0.83, "dft_eV": 0.84, "difference_as_percent_of_the_gap": 0.6}}, "formation_energy_from_the_elements_in_mid_gap": {"VASP_eV": 1.55, "dft_eV": 1.69, "difference_as_percent": 9.2}, "search_by_charge": {"0": "It found no state more than 0.05 eV lower.", "−1": "It found no state more than 0.05 eV lower."}}}, "HSE06": {"method": {"name": "HSE06 supercell at one k-point, with the atoms relaxed from where r²SCAN left them after a search in PBEsol, and corrected for its size, with r²SCAN's changes of energy in a larger supercell of 128 atoms at four k-points", "program": "Our DFT code, after the semilocal runs in VASP 6.6.1, with our own scripts for the search, the relaxations and the size correction", "known_error": "As it's run here, 19 levels of single donors were 0.10 eV from measured ones on average, or 32% of their mean depth. It gave no value for 1 more, which may be the harder ones. The tests of the method as it's run here weren't blind: the calculation, and our rules for which values count, were refined after results on those cases had been seen, though nothing was fitted to them. With an earlier build of VASP, no larger supercell and the atoms held, a blind test missed our pass mark on 20 donors, whose depths were 0.13 eV from measured ones on average (59% of the mean depth)."}, "values": {"host_band_gap_eV": 1.09, "stable_charges": [1, 0, -1], "transition_levels": [{"charges": "+1/0", "above_valence_band_eV": 0.07, "below_conduction_band_eV": 1.02}, {"charges": "0/-1", "above_valence_band_eV": 0.8, "below_conduction_band_eV": 0.29}]}}, "DD-RSH-CAM": {"method": {"name": "DD-RSH-CAM supercell at one k-point, with the atoms relaxed from where r²SCAN left them after a search in PBEsol, and corrected for its size, with r²SCAN's changes of energy in a larger supercell of 128 atoms at four k-points", "program": "Our DFT code, after the semilocal runs in VASP 6.6.1, with our own scripts for the search, the relaxations and the size correction", "known_error": "As it's run here, 20 levels of single donors were 0.15 eV from measured ones on average, or 50% of their mean depth, and mostly too deep. The tests of the method as it's run here weren't blind: the calculation, and our rules for which values count, were refined after results on those cases had been seen, though nothing was fitted to them. With an earlier build of VASP, no larger supercell and the atoms held, a blind test missed our pass mark on 17 donors, whose depths were 0.19 eV from measured ones on average (79% of the mean depth)."}, "values": {"host_band_gap_eV": 1.01, "stable_charges": [1, 0, -1], "transition_levels": [{"charges": "+1/0", "above_valence_band_eV": 0.01, "below_conduction_band_eV": 1.0}, {"charges": "0/-1", "above_valence_band_eV": 0.65, "below_conduction_band_eV": 0.36}]}}}, "formation_energy_from_the_elements_in_mid_gap": {"about": "The guest comes from its element at 0 K, and any atom that it replaces returns to its own, so no compound limits their chemical potentials. The Fermi level is in the middle of HSE06's gap, and each method has its own lowest charge there. The elements have r²SCAN's structures and magnetic orders in each method, but for weak moments and moves worth under 0.05 eV, and any change that r²SCAN found in a larger supercell is added in each. Unless it's noted otherwise, the r²SCAN and rev-vdW-DF2 values are VASP's, shifted by our DFT code's difference from it on single points in r²SCAN. The HSE06 value comes from the same code and supercells as its levels, with no dispersion forces. The rev-vdW-DF2 value comes from single points in VASP on r²SCAN's structures and spins, at each charge within 0.5 eV of the lowest in r²SCAN. HSE06's and rev-vdW-DF2's formation energies haven't been checked against measurements. The charge in mid-gap is 0 in r²SCAN, 0 in HSE06, −1 in rev-vdW-DF2.", "r²SCAN": {"program": "VASP, shifted towards our DFT code", "charge": 0, "energy_eV": 1.69}, "HSE06": {"program": "our DFT code", "charge": 0, "energy_eV": 1.97, "by_charge_with_fermi_level_at_valence_band_top_eV": {"+1": 1.9, "0": 1.97, "−1": 2.77}}, "rev-vdW-DF2": {"program": "VASP, shifted towards our DFT code", "charge": -1, "energy_eV": 1.2}, "agreement": {"on_the_sign": "they agree", "spread_eV": 0.77, "spread_as_percent_of_the_mean_size": 48}}, "explaining_quantities": {"about": "These are for the first supercell, and the charges that came out stable, except those whose energy is only an estimate. Each functional relaxes from the last one's structure, and stops once it's predicted to gain under 8 meV more (16 in r²SCAN, after its first step), so distances may be a few hundredths of an Å off its own minimum, or still the last one's. One k-point can split bonds that should be equal, by as much as 6% for a soft centre in a narrow gap, and so a splitting of that size doesn't show a real distortion. A guest's move off its site may be false too. Orbitals are Kohn–Sham ones at the supercell's one k-point, which misses the band edges, and count from that functional's own valence-band top with no correction for the cell's charge, so they aren't transition levels. The nearest atoms needn't all be bonded.", "host_band_edges_on_r²SCAN's_structure_with_the_mean_potentials_aligned": {"r²SCAN": {"valence_band_top_eV": 0.0, "conduction_band_bottom_eV": 0.78}, "HSE06": {"valence_band_top_eV": -0.21, "conduction_band_bottom_eV": 0.89}}, "host_static_permittivity_in_r²SCAN_principal_values": [13.0, 13.0, 13.0], "r²SCAN": {"moments_and_shares": "within VASP's atomic spheres", "nearest_atoms_of_the_replaced_atom_Å": {"Si": [2.4, 2.4, 2.41, 2.4]}, "by_charge": {"0": {"nearest_atoms_Å": {"Si": [1.85, 1.87, 1.88, 3.15]}, "guest_off_its_site_Å": 0.54, "the_cell's_moment_μB": 1, "moment_on_the_guest_μB": 0.05, "highest_filled_orbital": {"eV": -0.13, "percent_on_the_guest": 2}, "lowest_empty_orbital": {"eV": 0.58, "percent_on_the_guest": 13}}, "-1": {"nearest_atoms_Å": {"Si": [1.81, 1.82, 1.84, 3.1]}, "largest_move_of_a_host_atom_Å": 1.32, "the_cell's_moment_μB": 0, "highest_filled_orbital": {"eV": -0.26, "percent_on_the_guest": 1}, "lowest_empty_orbital": {"eV": 0.75, "percent_on_the_guest": 9}}}}, "HSE06": {"moments_and_shares": "Hirshfeld's and Voronoi's, in our DFT code", "nearest_atoms_of_the_replaced_atom_Å": {"Si": [2.4, 2.4, 2.41, 2.4]}, "by_charge": {"+1": {"no_atom_moved_in_this_functional": true, "nearest_atoms_Å": {"Si": [2.05, 2.06, 2.06, 2.07]}, "guest_off_its_site_Å": 0.01, "largest_move_of_a_host_atom_Å": 0.34, "the_cell's_moment_μB": 0, "highest_filled_orbital": {"eV": -0.31, "percent_on_the_guest": 1}, "lowest_empty_orbital": {"eV": 0.61, "percent_on_the_guest": 11}}, "0": {"nearest_atoms_Å": {"Si": [1.85, 1.86, 1.87, 3.14]}, "guest_off_its_site_Å": 0.53, "the_cell's_moment_μB": 1, "moment_on_the_guest_μB": 0.07, "highest_filled_orbital": {"eV": -0.18, "percent_on_the_guest": 2}, "lowest_empty_orbital": {"eV": 0.89, "percent_on_the_guest": 8}}, "-1": {"nearest_atoms_Å": {"Si": [1.81, 1.81, 1.84, 3.09]}, "largest_move_of_a_host_atom_Å": 1.33, "the_cell's_moment_μB": 0, "highest_filled_orbital": {"eV": -0.33, "percent_on_the_guest": 1}, "lowest_empty_orbital": {"eV": 1.09, "percent_on_the_guest": 6}}}}, "DD-RSH-CAM": {"moments_and_shares": "Hirshfeld's and Voronoi's, in our DFT code", "nearest_atoms_of_the_replaced_atom_Å": {"Si": [2.4, 2.4, 2.41, 2.4]}, "by_charge": {"+1": {"nearest_atoms_Å": {"Si": [2.04, 2.05, 2.06, 2.06]}, "guest_off_its_site_Å": 0.01, "the_cell's_moment_μB": 0, "highest_filled_orbital": {"eV": -0.29, "percent_on_the_guest": 1}, "lowest_empty_orbital": {"eV": 0.45, "percent_on_the_guest": 10}}, "0": {"nearest_atoms_Å": {"Si": [1.84, 1.86, 1.87, 3.11]}, "guest_off_its_site_Å": 0.51, "largest_move_of_a_host_atom_Å": 0.44, "the_cell's_moment_μB": 1, "moment_on_the_guest_μB": 0.07, "highest_filled_orbital": {"eV": -0.18, "percent_on_the_guest": 2}, "lowest_empty_orbital": {"eV": 0.73, "percent_on_the_guest": 8}}, "-1": {"nearest_atoms_Å": {"Si": [1.8, 1.81, 1.83, 3.09]}, "largest_move_of_a_host_atom_Å": 1.33, "the_cell's_moment_μB": 0, "highest_filled_orbital": {"eV": -0.3, "percent_on_the_guest": 1}, "lowest_empty_orbital": {"eV": 0.99, "percent_on_the_guest": 6}}}}}, "structure": {"host": {"relaxed_in": "r²SCAN", "relaxed_by": "our DFT code", "cell": {"a": 5.547}, "sites": [["Ge", "4a", 0, 0, 0], ["Si", "4c", 0.25, 0.25, 0.25]], "starting_structure": "a calculated one from the Materials Project"}, "defect_in_r²SCAN": {"supercell_vectors_Å": [[-8.32, 0.0, 8.32], [0.0, 8.32, 8.32], [-8.32, 8.32, 0.0]], "the_16_nearest_atoms_from_the_guest_by_charge_Å": {"0": [["Si", -0.92, -1.32, 0.91], ["Si", 1.35, 0.93, 0.89], ["Si", -0.9, 0.93, -1.35], ["Si", 1.82, -1.79, -1.84], ["Ge", -2.44, -0.25, 2.43], ["Ge", 0.27, 2.46, 2.42], ["Ge", -2.44, 2.46, -0.28], ["Ge", 0.31, -2.97, 2.37], ["Ge", -2.38, -2.97, -0.33], ["Ge", 2.98, -0.3, 2.37], ["Ge", -2.37, -0.31, -2.99], ["Ge", 2.97, 2.38, -0.35], ["Ge", 0.34, 2.39, -2.98], ["Si", -1.1, 1.13, 3.87], ["Si", -3.89, 1.13, 1.09], ["Si", -1.1, 3.91, 1.09]], "-1": [["Si", -0.96, -0.77, 1.33], ["Si", 1.34, -0.77, -0.96], ["Si", -0.19, 1.82, -0.2], ["Si", 1.5, 2.26, 1.5], ["Ge", -2.53, -2.14, 0.18], ["Ge", 0.18, -2.14, -2.53], ["Ge", -2.46, 0.79, -2.46], ["Ge", 0.25, -2.21, 3.0], ["Ge", 3.0, -2.21, 0.25], ["Ge", -2.37, 0.56, 2.96], ["Ge", 2.97, 0.56, -2.38], ["Si", -1.16, -3.58, -1.17], ["Ge", -2.28, 3.2, 0.37], ["Ge", 0.38, 3.21, -2.29], ["Ge", 2.87, 0.71, 2.87], ["Si", -3.89, -0.71, -1.2]]}}}, "notes": {"on all the methods": ["Charges from +1 to −3 were calculated, in a supercell of 54 atoms whose images lie 11.8 Å apart. There, at one mean-value k-point, away from Γ, VASP relaxed 72 defect structures with PBEsol, and then, with r²SCAN, the best at each charge that the defect held. A relaxation stops, often at its first step in the second functional, once it is predicted to gain under 4 meV more in the first or 8 meV in the second (16 after its first step), and that gain is counted. One that runs out of steps may have up to 50 meV left. The size correction (after Kumagai and Oba) uses a static permittivity of 13.0. Of the structures in PBEsol, 44 began from random distortions, at charges of +1, 0, −1, −2 and −3. Where PBEsol left other forms near the best there, the lowest few were relaxed in r²SCAN too. Next, three in PBEsol began from the best structure of a nearby charge. Of the forms from PBEsol, the best with the guest on its site was also relaxed in r²SCAN, however high it lay, at 0, −1, −2 and −3. That stage lowered the first supercell's own state by 0.10 eV at −1 and 0.09 eV at −2. Since the first supercell's size can decide between close structures, two more of them, at charges of +1 and 0, were relaxed in r²SCAN in a larger one too. No clearly lower state came of that.", "Only the nearest neighbours are listed, so longer bonds may be left out.", "Every value leaves out spin–orbit coupling, which in r²SCAN narrows the host's gap by 0.06 eV (7%).", "The host was relaxed with its symmetry kept. On a coarser k-mesh that both codes took, VASP's gap with the supercell's PAW files differs from our DFT code's in HSE06 by +0.009 eV (+0.9%), and in DD-RSH-CAM by +0.058 eV (+5.8%). The conduction-band bottom is set by our DFT code's gap, so depths below it from VASP's cells would change by as much against VASP's own.", "DD-RSH-CAM's share of exact exchange comes from the electronic permittivity in r²SCAN, and wasn't made self-consistent. Fitted to the screening in the random-phase approximation on r²SCAN's bands, its inverse range is 1.22 Å⁻¹.", "The search can still miss a lower structure. In 91 settled defects of a random sample, twelve further random starting structures at each charge that they held lowered the least energy at some Fermi level by over 0.1 eV in 11, in r²SCAN's first supercell. The median of those falls was 0.4 eV (17% of the gap), and the largest 1.9 eV. Counting unstable charges too, 27 of 424 states fell by over 0.1 eV. This record's values include no such further random structures.", "At a charge of −1 and −2, the search's last stage replaced its earlier state, for a gain of under 0.5 eV. That earlier state could still be the lower in a larger supercell or a hybrid.", "To scale any error here, 0.1 eV is 9.1% of this crystal's gap in HSE06. The tests and other runs of ours that the methods' notes cite mostly used earlier builds of the programs."], "on r²SCAN": ["Aligned by the mean electrostatic potential, HSE06's valence-band top lies 0.21 eV below r²SCAN's, and its conduction-band bottom 0.11 eV above r²SCAN's, whose gap is 0.78 eV with the supercell's settings. Unless it is said below, a deep level stays put while those edges move, so its depth changes by that edge's shift.", "With r²SCAN, VASP also relaxed the states that are stable or nearly so in a larger supercell, of 128 atoms whose images lie 15.7 Å apart, and corrected them likewise. That changed their energies by −0.30 eV at +1, −0.16 eV at 0, −0.05 eV at 0 with the hole trapped and +0.14 eV at −1. In that cell they and the perfect crystal were last relaxed with four k-points in place of one, which by itself changed their energies by up to 0.12 eV, except that a state with a trapped or a widely spread carrier kept one, and takes that change from a state without it. One more state was run in that cell, but at a charge of −2, a carrier that was held in the first cell didn't stay localised there by our test, which can be too strict, so its energy is less sure. The results include those changes, while the structures and the relaxation that follows a capture are the first cell's. Any other charge takes the change of the nearest one that was repeated without a trapped carrier. Counting from the valence-band top, the first cell alone gave (0/−1) at 0.53 eV. A still larger cell might move (0/−1) and the formation energy by up to as much again, either way.", "No positive state was found to be stable in the gap (though +1 misses by under 0.01 eV).", "At a charge of 0, with one unpaired electron and 54% of the atoms' spin on one Si, it has 3 Si at 1.86 Å, where Ge had 4 Si at 2.40 Å (of which 1 Si is now 3.15 Å away), and lies 0.5 Å off the site. At a charge of −1, it has 3 Si at 1.81 to 1.84 Å, where Ge had 4 Si at 2.40 Å (of which 1 Si is now 3.10 Å away), and lies 0.7 Å off the site, and one Si atom has moved 1.3 Å towards the defect's site.", "At a charge of +1 it or the atoms near it can rearrange, but the best such structure that was found misses being stable by 0.00 eV where it comes nearest: it has 4 Si at 2.06 Å, where Ge had 4 Si at 2.40 Å.", "These energies put the crystal 14 meV per atom above its competing phases of other formulas, which is within the functional's error, so it is taken as level with them, which narrows the chemical potentials' range or fixes them.", "At a charge of −1 the defect can capture a hole from the valence-band top, which frees 0.83 eV. Its luminescence isn't settled, since with the atoms held the charge of 0 didn't stay on the defect, so these numbers are only for information. The atoms then move, by 8.4 amu^½ Å in mass-weighted distance, and give 0.48 eV to phonons, so the emission peaks at 0.35 eV. By the forces that set off that motion, the phonons' mean energy is 14 meV, and so the Huang–Rhys factor is 34. That makes the band 0.19 eV wide at half its height in the cold, and 0.37 eV at 300 K. The two states' parabolas cross 0.07 eV up, which is the classical barrier to capture without light. Any error in HSE06's gap passes into these energies.", "N₂ is taken as no richer than at 1000 K and 1 bar, and all else is at 0 K.", "The chemical potentials rest on energies at 0 K in r²SCAN, by our DFT code, of the elements, the host and any competing phases, each relaxed within its symmetry and searched for lower magnetic states in small cells. Those phases were picked from lists of known and predicted crystals by earlier calculations and learned potentials' estimates, so one may have been missed. Unmeasured cells that seem to be only the host with a little of the guest weren't counted."], "on HSE06": ["Our DFT code then relaxed the perfect cell and seven of the defect's structures in HSE06, on the same lattice. The perfect cell's atoms hardly moved. The valence-band top is the perfect cell's highest level, moved by HSE06's step from its k-point to the true top, and the gap of 1.1 eV is HSE06's by our DFT code.", "At each structure's end our DFT code searched for a lower electronic state, with the net spin free. The atoms were held in that search, so it can miss a state that is lower only once they have moved. For the states that count it found none more than 0.03 eV lower.", "With r²SCAN, VASP also relaxed the states that are stable or nearly so in a larger supercell, of 128 atoms whose images lie 15.7 Å apart, and corrected them likewise. That changed their energies by −0.30 eV at +1, −0.16 eV at 0 and +0.14 eV at −1. In that cell they and the perfect crystal were last relaxed with four k-points in place of one, which by itself changed their energies by up to 0.12 eV, except that a state with a trapped or a widely spread carrier kept one, and takes that change from a state without it. One more state was run in that cell, but at a charge of −2, a carrier that was held in the first cell didn't stay localised there by our test, which can be too strict, so its energy is less sure. HSE06 wasn't run in that cell, and its energies at those charges are given the same changes. A still larger cell might move a level by up to as much again, either way. Any other charge takes the change of the nearest one that was repeated without a trapped carrier. Where its own hole is spread and not trapped, that state takes the change of the one without it.", "As the Fermi level rises through the gap, the defect's charge goes from +1 to 0, then −1. (+1/0) lies 0.07 eV above the valence-band top and 1.02 eV below the conduction-band bottom. (0/−1) lies 0.80 eV above the valence-band top and 0.29 eV below the conduction-band bottom.", "Counting from the valence-band top, the study from r²SCAN's energies, in the same gap, has (0/−1) at 0.83 eV.", "At a charge of +1, it has 4 Si at 2.06 Å, where Ge had 4 Si at 2.40 Å. At a charge of 0, with one unpaired electron and 48% of the atoms' spin on one Si, it has 3 Si at 1.86 Å, where Ge had 4 Si at 2.40 Å (of which 1 Si is now 3.14 Å away), and lies 0.5 Å off the site. At a charge of −1, it has 3 Si at 1.81 to 1.84 Å, where Ge had 4 Si at 2.40 Å (of which 1 Si is now 3.09 Å away), and lies 0.7 Å off the site, and one Si atom has moved 1.3 Å towards the defect's site.", "The defect's own relaxation in HSE06 gained 0.00 eV at +1, 0.00 eV at 0, 0.01 eV at −1, 0.01 eV at −2 and 0.01 eV at −3.", "At a charge of −1 the defect can capture a hole from the valence-band top, which frees 0.80 eV. Its luminescence isn't settled, since with the atoms held the charge of 0 didn't stay on the defect, so these numbers are only for information. The atoms then move, by 8.5 amu^½ Å in mass-weighted distance, and give 0.62 eV to phonons, so the emission peaks at 0.19 eV. By the forces that set off that motion, the phonons' mean energy is 12 meV, and so the Huang–Rhys factor is 50. That makes the band 0.21 eV wide at half its height in the cold, and 0.43 eV at 300 K. The two states' parabolas cross 0.01 eV up, which is the classical barrier to capture without light. Any error in HSE06's gap passes into these energies.", "The level (+1/0) lies so near the valence-band top that the charge +1 may not be stable."], "on DD-RSH-CAM": ["Our DFT code then relaxed the perfect cell and seven of the defect's structures in DD-RSH-CAM, on the same lattice. The perfect cell's atoms hardly moved. The valence-band top is the perfect cell's highest level, moved by DD-RSH-CAM's step from its k-point to the true top, and the gap of 1.0 eV is DD-RSH-CAM's by our DFT code. DD-RSH-CAM's share of exact exchange falls from 100% at short range to 8% at long range, which is the inverse of the crystal's electronic permittivity, and is half way between at 0.4 Å.", "At each structure's end our DFT code searched for a lower electronic state, with the net spin free. The atoms were held in that search, so it can miss a state that is lower only once they have moved. For the states that count it found none more than 0.03 eV lower.", "With r²SCAN, VASP also relaxed the states that are stable or nearly so in a larger supercell, of 128 atoms whose images lie 15.7 Å apart, and corrected them likewise. That changed their energies by −0.30 eV at +1, −0.16 eV at 0 and +0.14 eV at −1. In that cell they and the perfect crystal were last relaxed with four k-points in place of one, which by itself changed their energies by up to 0.12 eV, except that a state with a trapped or a widely spread carrier kept one, and takes that change from a state without it. One more state was run in that cell, but at a charge of −2, a carrier that was held in the first cell didn't stay localised there by our test, which can be too strict, so its energy is less sure. DD-RSH-CAM wasn't run in that cell, and its energies at those charges are given the same changes. A still larger cell might move a level by up to as much again, either way. Any other charge takes the change of the nearest one that was repeated without a trapped carrier. Where its own hole is spread and not trapped, that state takes the change of the one without it.", "As the Fermi level rises through the gap, the defect's charge goes from +1 to 0, then −1. (+1/0) lies 0.01 eV above the valence-band top and 1.00 eV below the conduction-band bottom. (0/−1) lies 0.65 eV above the valence-band top and 0.36 eV below the conduction-band bottom.", "Counting from the valence-band top, the study from r²SCAN's energies, in HSE06's gap of 1.1 eV, has (0/−1) at 0.83 eV. That puts (0/−1) 0.26 eV below HSE06's conduction-band bottom.", "At a charge of +1, it has 4 Si at 2.05 Å, where Ge had 4 Si at 2.40 Å. At a charge of 0, with one unpaired electron and 45% of the atoms' spin on one Si, it has 3 Si at 1.86 Å, where Ge had 4 Si at 2.40 Å (of which 1 Si is now 3.11 Å away), and lies 0.5 Å off the site. At a charge of −1, it has 3 Si at 1.80 to 1.83 Å, where Ge had 4 Si at 2.40 Å (of which 1 Si is now 3.09 Å away), and lies 0.7 Å off the site, and one Si atom has moved 1.3 Å towards the defect's site.", "The defect's own relaxation in DD-RSH-CAM gained 0.01 eV at +1, 0.02 eV at 0, 0.03 eV at −1, 0.02 eV at −2 and 0.03 eV at −3.", "At a charge of −1 the defect can capture a hole from the valence-band top, which frees 0.65 eV. Its luminescence isn't settled, since with the atoms held the charge of 0 didn't stay on the defect, so these numbers are only for information. The atoms then move, by 8.5 amu^½ Å in mass-weighted distance, and give 0.41 eV to phonons, so the emission peaks at 0.24 eV. By the forces that set off that motion, the phonons' mean energy is 16 meV, and so the Huang–Rhys factor is 26. That makes the band 0.19 eV wide at half its height in the cold, and 0.35 eV at 300 K. The two states' parabolas cross 0.04 eV up, which is the classical barrier to capture without light. Any error in DD-RSH-CAM's gap passes into these energies.", "The level (+1/0) lies so near the valence-band top that the charge +1 may not be stable."]}, "run_times": ["HSE06 single point, with a search for lower states, in our DFT code (54 atoms): 201 s on 8 vCPUs (AMD EPYC).", "HSE06 relaxation, with a search for lower states, in our DFT code (54 atoms): 202 s on 8 vCPUs (AMD EPYC).", "HSE06 band edges of the host in our DFT code (2 atoms): 6 s on 16 vCPUs (AMD EPYC).", "HSE06 relaxation, with a search for lower states, in our DFT code, 7 runs (54 atoms): 14 to 43 s each on one H200.", "DD-RSH-CAM single point, with a search for lower states, in our DFT code (54 atoms): 271 s on 8 vCPUs (AMD EPYC).", "DD-RSH-CAM relaxation, with a search for lower states, in our DFT code (54 atoms): 125 s on 8 vCPUs (AMD EPYC).", "DD-RSH-CAM band edges of the host in our DFT code (2 atoms): 12 s on 16 vCPUs (AMD EPYC).", "DD-RSH-CAM relaxation, with a search for lower states, in our DFT code, 7 runs (54 atoms): 25 to 47 s each on one H200.", "HSE06 single point, with a search for lower states, in our DFT code (54 atoms): 15 s on one H200.", "DD-RSH-CAM single point, with a search for lower states, in our DFT code (54 atoms): 17 s on one H200.", "HSE06 single point of a reference in our DFT code, 2 runs (2 atoms): 8 to 21 s each on 8 vCPUs (AMD EPYC).", "r²SCAN single point, with a search for lower states, in our DFT code, 3 runs (54 atoms): 55 to 88 s each on 8 vCPUs (AMD EPYC, Intel Xeon).", "r²SCAN single point of a reference in our DFT code, 2 runs (2 atoms): 3 s each on 8 vCPUs (AMD EPYC)."]}